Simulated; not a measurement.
{"formula": "HfZrNb4", "space_group": "F-43m", "property": "optical response and colour of a metal", "method": {"name": "r²SCAN", "program": "dft", "known_error": "In our tests on 21 metals, its reflectance near 633 nm missed the measured one by 4 percentage points in the median, but by 19 to 28 in copper, TiN and AuAl₂, and in an earlier test by 38 in VN."}, "notes": ["The spectrum is that of independent particles, without local fields or spin–orbit coupling. The free electrons' damping isn't calculated, but taken as 0.1 eV. The transitions between bands are smeared by 0.1 eV, and their lifetimes, which would smooth peaks and dips, are left out.", "A reflectance is a flat surface's at normal incidence, and the colour is that of its mirror reflection in daylight. They and ε are means over polarisations. The film is free-standing and has that mean ε, and the sunlight is AM1.5G. The sphere is far smaller than the wavelength, and a value for a range is a mean over photon energy. The dip is the lowest clear local minimum from 390 to 750 nm, and its place is only rough.", "These are the figures of the magnetic order that is given, and can change much with that order. The plasma energy and colour can be far off if the moments are false.", "The lowest plasmon is taken as the first energy at which ε₁ rises through zero with an ε₂ under 2, or under 5 if that zero is sharp. The strongest peak of energy loss can lie far higher. Over 8 eV ε₁ often grazes zero, so the plasmon can be many eV wide, and another zero could have counted. Its energy hasn't been tested against measurement."], "caution": "The crystal's structure or ground state is in some doubt; see the notes after the results.", "values": {"unscreened_plasma_energy_of_free_electrons_eV": 4.48, "lowest_plasmon_eV": 12.42, "interband_onset_eV": null, "reflectance_percent": {"450 nm": 67, "550 nm": 63, "633 nm": 60, "650 nm": 59}, "permittivity_at_633_nm": {"ε1": 5.2, "ε2": 34}, "dip_in_reflectance": {"wavelength_nm": 700, "reflectance_percent": 57}, "interband_ε2": {"0.5 eV": 87, "0.75 eV": 44, "1 eV": 36, "1.25 eV": 32, "1.5 eV": 28, "2 eV": 35, "3 eV": 20, "5 eV": 8.6}, "colour_CIELAB": {"L*": 83, "a*": 0, "b*": -3, "C*": 3}, "sunlight_absorbed_by_an_opaque_piece_percent": 35, "daylight_through_a_10_nm_film_percent": 12, "absorption_of_a_small_sphere_in_water_um2_per_um3": {"400 to 700 nm": 9.0, "700 to 1350 nm": 4.5}, "mean_interband_ε2_from_800_to_2500_nm": 41}, "structure": {"cell": {"a": 7.827}, "sites": [["Hf", "4a", 0, 0, 0], ["Zr", "4c", 0.25, 0.25, 0.25], ["Nb", "16e", 0.625, 0.625, 0.625]], "relaxed_in": "r²SCAN", "starting_structure": "a calculated one from the Alexandria database"}, "ground_state": {"method": "r²SCAN", "program": "dft", "energy_above_hull_meV_per_atom": 63, "magnetic_order": "ferromagnetic", "kind_of_order_is_decided_in_this_method": false}, "notes_on_the_results": {"notes": ["The mean ε₁ first rises through zero at 1.57 eV, but with an ε₂ of 27 that is too damped to count as a plasmon. The lowest zero that is sharp, or has little loss, is the plasmon at 12.42 eV.", "Up to 8 eV, the mean ε₂ of the transitions between bands has local peaks of 34 at 2.1 eV and 12 at 5.8 eV. It is already over 1 at 0.3 eV, the lowest energy that is looked at, so no onset is given. A clear window, in which it stays under 1 just above the plasmon, is looked for only where the plasmon lies under 5 eV.", "The absorption of a small sphere of it in water has no strong, clear peak between 0.5 and 5 eV, but rises to 61 μm² per μm³ by 5 eV. The sphere's plasmon needs ε₁ near −3.5 and a small ε₂.", "The remaining notes are on the crystal's structure and ground state.", "The magnetic order is undecided, since the lowest states are too close to rank with confidence. DFT often gives a metal weak moments that the real one lacks, so this one's may not be real."]}, "run_times": {"this_property": ["r²SCAN single point with independent-particle optics (6 atoms, 9×9×9 k-mesh, 112 bands, k·p interpolation between the k-points, spin-polarised): 93 s on 4 vCPUs (AMD EPYC)."]}}